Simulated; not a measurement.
{"formula": "Y2PdPt3Ga4", "space_group": "P-4m2", "property": "orbital make-up of the electronic states", "method": {"name": "r²SCAN, with Löwdin's projections of the states", "program": "our DFT code", "known_error": "In our tests on 61 crystals, our DFT code and VASP agreed within 0.05 eV on a centre and 1 point on a share nine times in ten, but another choice of orbitals often changes a share by 10 to 60% of itself, and typically moves a centre by 0.1 eV, or by 0.3 for an early metal's d and 0.7 for a metal's p."}, "notes": ["Our DFT code projects the states on free atoms' orbitals, made orthogonal by Löwdin's method, and our own script averages over energy, so counts and shares are approximate.", "A shell's centre is the mean energy of the middle 80% of its filled states, over all its element's atoms, and its marks are the means around their 10% and 90% points. Its count includes its share of the bonds, so a formally empty shell has one too.", "Energies are from the Fermi level, and states are counted down to −12 eV, or −17 for Y 4d, Ga 4s and Ga 4p. A shell may have gaps between its marks, so its centre is a mean and needn't be a level. Weight in a distant band can pull a mark far out, and the centre too.", "Densities of states are of both spins, and are converged to about 5%, except beside narrow peaks and in dips. Those at the Fermi level are averaged over about 0.1 eV, so beside a steep edge they take in its tail.", "The rest of the states lies in shells that aren't named, such as most elements' outer s, or in no orbital, as between the atoms. Most metals' empty p shells aren't projected on, so their neighbours' counts and shares take in part of that weight.", "The d shell of Y is wide enough to take in part of the neighbours' states, so its weight in the filled states and at the Fermi level can be too high.", "These states are calculated without spin–orbit coupling, which would split Pt 5d."], "structure": {"cell": {"a": 4.137, "c": 10.693}, "sites": [["Y", "2g", 0, 0.5, 0.2582], ["Pd", "1a", 0, 0, 0], ["Pt", "1b", 0.5, 0.5, 0], ["Pt", "2g", 0, 0.5, 0.6389], ["Ga", "1c", 0.5, 0.5, 0.5], ["Ga", "1d", 0, 0, 0.5], ["Ga", "2g", 0, 0.5, 0.867]], "relaxed_in": "r²SCAN", "starting_structure": "a calculated one from the Alexandria database"}, "values": {"filled_shells": {"Y 4d": {"electrons_per_atom": 1.9, "centre_eV": -2.72, "lower_mark_eV": -7.0, "upper_mark_eV": -0.2}, "Pd 4d": {"electrons_per_atom": 9.2, "centre_eV": -3.55, "lower_mark_eV": -5.3, "upper_mark_eV": -2.2}, "Pt 5d": {"electrons_per_atom": 8.9, "centre_eV": -3.78, "lower_mark_eV": -5.4, "upper_mark_eV": -2.2}, "Ga 4s": {"electrons_per_atom": 1.1, "centre_eV": -7.04, "lower_mark_eV": -9.4, "upper_mark_eV": -1.7}, "Ga 4p": {"electrons_per_atom": 2.3, "centre_eV": -3.45, "lower_mark_eV": -7.0, "upper_mark_eV": -0.4}}, "states_at_the_fermi_level_per_eV_per_atom": 0.51, "mean_states_per_eV_per_atom_in_ranges_from_the_fermi_level": {"−1.5 to 0 eV": 0.45, "−0.3 to 0 eV": 0.58, "0 to 0.3 eV": 0.46, "0 to 1.5 eV": 0.43}, "shares_at_the_fermi_level_percent": {"Ga 4p": 38, "Y 4d": 30, "Pt 5d": 16, "Pd 4d": 6, "Ga 4s": 3, "the rest": 7}, "states_at_the_fermi_level_per_eV_per_atom_of_its_element": {"Y 4d": 0.77, "Pd 4d": 0.31, "Pt 5d": 0.27, "Ga 4s": 0.032, "Ga 4p": 0.48}}, "ground_state": {"method": "r²SCAN", "program": "our DFT code", "energy_above_hull_meV_per_atom": 12, "magnetic_order": "none"}, "notes_on_the_results": {"notes": ["Within 1.5 eV of the Fermi level the density of states, per eV and atom and averaged over about 0.1 eV, is highest (0.60) at −0.15 eV. It stays above half of that from −1.63 to +1.38 eV, which reaches beyond those 1.5 eV. Within 1.5 eV of the Fermi level it is lowest (0.28) at the upper end of that range."]}, "run_times": {"this_property": ["Our DFT code, r²SCAN single point with density of states (10 atoms, 324 k-points, 1,536-point k-mesh for the density of states): 37 s on 16 vCPUs (AMD EPYC)."]}}